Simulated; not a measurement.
{"property": "binding energies and charge levels of a defect pair", "host": "bixbyite Sc₂O₃", "formula": "Sc2O3", "space_group": "Ia-3", "defect": "F on a site of O next to a vacancy of Sc", "symbol": "F_O–v_Sc", "method": "The defects' values and the gaps are calculated by DFT, and not measured. The main ones are the hybrid HSE06's, with PBE0's and r²SCAN's beside them where those were obtained. The program is the DFT code (and for some runs version 0.2.0), a plane-wave PAW code, at 420 eV, with one mean-value k-point in each supercell. In every functional the cell is held at r²SCAN's lattice, and the host's sites and the distances between them are r²SCAN's. At each charge r²SCAN relaxed many starts in the small cell (sites, bonds made or broken, spins and random moves), and the best of those in the main cell. HSE06 then relaxed the best few at the charges that might be stable, with further starts where a carrier might settle on one atom. PBE0, whose gap is wider, relaxed HSE06's lowest states again. Charged cells have Kumagai and Oba's correction (Phys. Rev. B 89, 195205), by our own code, with the static permittivity. Band edges are the perfect crystal's in the same functional, a hybrid's from a coarse mesh plus r²SCAN's change to a fine one, and they aren't shifted to the measured gap. As a check of the size, r²SCAN's lowest structures were relaxed again in the large cell. There is no spin–orbit coupling, dispersion term or vibrational energy. Each run's spin is collinear and fixed. Open shells with no net spin were tried only on dangling bonds in a covalent crystal, or where some moments had turned over by themselves. Holes on separate anions were mostly tried only with parallel spins, so their net spin is undecided.", "known_error": "Against 60 measured levels of pairs, most of them in Si and none a deep one in an oxide, this method's HSE06 missed by 0.09 eV on average and by at most 0.42, so close levels or spins may be in the wrong order, and 14 of the 60 came out metastable or at or beyond a band's edge. Against 18 measured binding energies HSE06 missed by 0.21 eV on average and by at most 0.74, nearly always binding too strongly. Other functionals' values weren't checked against measurements. Levels in wide-gap oxides and nitrides are probably less sure, since they move with the share of exact exchange. The large cell moved about 95% of r²SCAN's levels and bindings by 0.09 eV or less, though it tends to move a layered host's further. Searching 61 defects again, with three times the random moves, found a lower state in HSE06 for 5 of them, by 0.2 to 0.5 eV, and at 7 of 183 stable charges.", "definitions": "The two parts are nearest neighbours of their kinds of site, and an interstitial lies beside its partner or on an atom beside it. A binding energy is the separate parts' energy less the pair's, so it's positive where they attract. At a fixed charge the parts share it in the cheapest way that their counted states allow, which may leave a hole (h⁺) or an electron (e⁻) to the crystal. At a given Fermi level each has its own stable charge, and electrons come and go at that level. A neutral defect is the lowest of its neutral state and its charged ones with their carriers given to the crystal, at the band's edge or self-trapped. Each charge has the lowest sites, shape and spin that were found for it, so a level may join states on unlike sites. Levels are thermodynamic. Stable charges, structures and unlabelled values are HSE06's. A level at or just beyond an edge is of a localised state, and may lie inside the real gap, above all where HSE06's is too narrow. Another functional's values are for the same charges, from its own valence band, and may lie outside its own gap. They're left out where no such state was obtained in it, or its lowest isn't counted. A state isn't counted if a carrier has over 30% of its weight spread on the far half of the atoms, so shallow, hydrogen-like levels are missing, and such a donor or acceptor shows as charged across the gap. Nor is one in which the host breaks down at an extreme charge, by joining its anions with more holes than the parts bring or by further atoms leaving their sites, though most that have a milder charge's shape do count, as do most pairs with v_O at +2. Such states weren't searched in full. A state's energy is its cell's less the perfect cell's, with its electrons exchanged at the valence band's top and no reservoir for its atoms. Its nearest atoms are in Å from its middle. An atom's moment is the spin in its share of the cell, which can be a neighbour's dangling bond's. A small v is a vacancy.", "notes_with_values_in_HSE06_unless_they_name_another_method": ["Some of these results are doubtful; see the notes after them."], "band_gap_eV": {"HSE06": 5.7, "PBE0": 6.45, "r2SCAN": 4.44}, "binding_energies": {"at_fixed_charge": [{"reaction": "F_O(+1) + v_Sc(+1) → F_O–v_Sc(+2)", "binding_eV": {"HSE06": 0.6, "PBE0": 0.61, "r2SCAN": 0.56, "r2SCAN_in_the_large_cell": 0.58}}, {"reaction": "F_O(+1) + v_Sc(0) → F_O–v_Sc(+1)", "binding_eV": {"HSE06": 0.84, "PBE0": 0.84, "r2SCAN": 0.82, "r2SCAN_in_the_large_cell": 0.83}}, {"reaction": "F_O(+1) + v_Sc(-3) → F_O–v_Sc(-2)", "binding_eV": {"HSE06": 1.37, "PBE0": 1.38, "r2SCAN": 1.33, "r2SCAN_in_the_large_cell": 1.34}}], "by_fermi_level_in_HSE06": [{"fermi_level": "the host's own trapped hole's", "reaction": "F_O(+1) + v_Sc(+2) + e⁻ → F_O–v_Sc(+2)", "doubt": "Undecided, since in HSE06 it would move by -0.7 eV with the rearranged states that aren't counted.", "binding_eV": {"HSE06": 0.11}}, {"fermi_level": "mid-gap", "reaction": "F_O(+1) + v_Sc(-3) → F_O–v_Sc(-2)", "binding_eV": {"HSE06": 1.37}}, {"fermi_level": "the conduction band's bottom", "reaction": "F_O(-1) + v_Sc(-3) → F_O–v_Sc(-2) + 2 e⁻", "binding_eV": {"HSE06": 0.64}}], "between_neutral_defects_in_HSE06": {"binding_eV": {"HSE06": 4.3}, "with_their_carriers_in_the_crystal": []}, "further_apart_in_r2SCAN": {"charge": -2, "about": "Some pairings beyond nearest neighbours, on the nearest pair's kinds of site, each relaxed once at its spin, with no search. A negative energy means that it's bound more strongly.", "pairings": [{"sites_apart_Å": 3.87, "energy_above_the_nearest_pair_eV": {"r2SCAN": 0.71}}, {"sites_apart_Å": 4.0, "energy_above_the_nearest_pair_eV": {"r2SCAN": 0.57}}, {"sites_apart_Å": 4.41, "energy_above_the_nearest_pair_eV": {"r2SCAN": 0.58}}]}}, "stable_charges_in_HSE06": [2, 1, -2], "charge_transition_levels": [{"transition": "(+2/+1)", "above_valence_band_eV": {"HSE06": 0.66, "PBE0": 1.04, "r2SCAN": -0.02, "r2SCAN_in_the_large_cell": 0.01}, "below_conduction_band_in_HSE06_eV": 5.04}, {"transition": "(+1/-2)", "above_valence_band_eV": {"HSE06": 1.59, "PBE0": 1.97, "r2SCAN": 0.79, "r2SCAN_in_the_large_cell": 0.8}, "below_conduction_band_in_HSE06_eV": 4.1}], "levels_of_metastable_charges_between": [{"transition": "(+1/0)", "above_valence_band_eV": {"HSE06": 1.81, "r2SCAN": 1.02}, "below_conduction_band_in_HSE06_eV": 3.88}, {"transition": "(0/-1)", "above_valence_band_eV": {"HSE06": 1.6, "r2SCAN": 0.67}, "below_conduction_band_in_HSE06_eV": 4.09}, {"transition": "(-1/-2)", "above_valence_band_eV": {"HSE06": 1.37, "r2SCAN": 0.68}, "below_conduction_band_in_HSE06_eV": 4.33}], "levels_at_or_just_beyond_an_edge_in_HSE06": [{"transition": "(-2/-4)", "above_valence_band_eV": {"HSE06": 5.96, "PBE0": 6.35}, "below_conduction_band_in_HSE06_eV": -0.26, "below_conduction_band_in_PBE0_eV": 0.1}], "parts_alone": {"F_O": {"stable_charges_in_HSE06": [1, 0, -1], "charge_transition_levels": [{"transition": "(+1/0)", "above_valence_band_eV": {"HSE06": 5.28, "PBE0": 5.67, "r2SCAN": 4.42, "r2SCAN_in_the_large_cell": 4.43}, "below_conduction_band_in_HSE06_eV": 0.42}, {"transition": "(0/-1)", "above_valence_band_eV": {"HSE06": 5.38, "PBE0": 5.77, "r2SCAN": 4.56, "r2SCAN_in_the_large_cell": 4.55}, "below_conduction_band_in_HSE06_eV": 0.32}]}, "v_Sc": {"stable_charges_in_HSE06": [2, 1, 0, -3], "charge_transition_levels": [{"transition": "(+2/+1)", "above_valence_band_eV": {"HSE06": 0.69, "PBE0": 1.07, "r2SCAN": 0.02, "r2SCAN_in_the_large_cell": 0.03}, "below_conduction_band_in_HSE06_eV": 5.01}, {"transition": "(+1/0)", "above_valence_band_eV": {"HSE06": 0.89, "PBE0": 1.27, "r2SCAN": 0.24, "r2SCAN_in_the_large_cell": 0.25}, "below_conduction_band_in_HSE06_eV": 4.8}, {"transition": "(0/-3)", "above_valence_band_eV": {"HSE06": 1.77, "PBE0": 2.15, "r2SCAN": 0.96, "r2SCAN_in_the_large_cell": 0.98}, "below_conduction_band_in_HSE06_eV": 3.92}], "levels_of_metastable_charges_between": [{"transition": "(0/-1)", "above_valence_band_eV": {"HSE06": 2.01, "PBE0": 2.39, "r2SCAN": 1.21, "r2SCAN_in_the_large_cell": 1.21}, "below_conduction_band_in_HSE06_eV": 3.69}, {"transition": "(-1/-2)", "above_valence_band_eV": {"HSE06": 1.84, "PBE0": 2.22, "r2SCAN": 0.92, "r2SCAN_in_the_large_cell": 0.94}, "below_conduction_band_in_HSE06_eV": 3.85}, {"transition": "(-2/-3)", "above_valence_band_eV": {"HSE06": 1.47, "PBE0": 1.85, "r2SCAN": 0.76, "r2SCAN_in_the_large_cell": 0.78}, "below_conduction_band_in_HSE06_eV": 4.23}]}}, "states": [{"method": "HSE06", "charge": 2, "stable_for_fermi_levels_eV": [0.0, 0.66], "net_spin_μB": 2, "structure": "One F lies on a 4-fold site of O, with 3 Sc at 2.09 to 2.20 Å and 2 O at 2.63 to 2.68 Å. A 6-fold site of Sc is empty, 2.36 Å from the F. Of the host's other atoms, these have drawn together: O–O from 2.84 to 1.30 Å. Of the host's other atoms, these have drawn apart: Sc–O from 2.16 to 3.04 Å and Sc–O from 2.16 to 3.06 Å. Its largest moments, in μB, are 0.88 on O, 0.47 on O and 0.47 on O.", "energy_eV": {"HSE06": 1903.422}, "of_which_Kumagai_Oba_correction_eV": 0.027, "nearest_atoms": ["F -0.87 -0.41 0.69", "O 1.36 2.13 -0.26", "O 0.38 2.13 -1.13", "Sc -1.64 0.81 2.20", "Sc -1.56 -1.74 -0.79", "Sc 0.57 -1.69 1.75", "O 2.10 -0.75 0.78", "O -0.36 -0.75 -2.17", "O 2.68 -0.46 -2.07", "O -0.20 -0.38 3.23", "O -0.19 -2.97 0.25", "O -2.50 1.83 0.63"], "next_state_found": {"method": "HSE06", "higher_by_eV": {"HSE06": 0.09}, "net_spin_μB": 2, "structure": "One F lies on a 4-fold site of O, with 3 Sc at 2.12 to 2.17 Å and 2 O at 2.64 to 2.68 Å. A 6-fold site of Sc is empty, 2.35 Å from the F. Of the host's other atoms, these have drawn together: O–O from 2.84 to 1.31 Å. Of the host's other atoms, these have drawn apart: Sc–O from 2.16 to 3.08 Å and Sc–O from 2.16 to 3.04 Å. Its largest moments, in μB, are 0.86 on O, 0.49 on O and 0.46 on O."}}, {"method": "HSE06", "charge": 1, "stable_for_fermi_levels_eV": [0.66, 1.59], "net_spin_μB": 1, "structure": "One F lies on a 4-fold site of O, with 3 Sc at 2.09 to 2.21 Å and 2 O at 2.64 to 2.68 Å. A 6-fold site of Sc is empty, 2.37 Å from the F. Of the host's other atoms, these have drawn together: O–O from 2.84 to 1.30 Å. Of the host's other atoms, these have drawn apart: Sc–O from 2.16 to 3.05 Å and Sc–O from 2.16 to 3.07 Å. Its largest moments, in μB, are 0.48 on O and 0.47 on O.", "energy_eV": {"HSE06": 1904.08}, "of_which_Kumagai_Oba_correction_eV": -0.08, "nearest_atoms": ["F -0.87 -0.41 0.69", "O 1.35 2.15 -0.26", "O 0.37 2.15 -1.12", "Sc -1.64 0.81 2.20", "Sc -1.55 -1.74 -0.80", "Sc 0.59 -1.69 1.75", "O 2.11 -0.74 0.83", "O -0.40 -0.76 -2.17", "O 2.61 -0.45 -2.11", "O -0.20 -0.38 3.24", "O -0.19 -2.96 0.25", "O -2.49 1.84 0.63"], "next_state_found": {"method": "HSE06", "higher_by_eV": {"HSE06": 0.25}, "net_spin_μB": 1, "structure": "One F lies on a 4-fold site of O, with 3 Sc at 2.09 to 2.28 Å and 1 O at 2.69 Å. A 6-fold site of Sc is empty, 2.23 Å from the F. Of the host's other atoms, these have drawn together: O–O from 2.84 to 1.30 Å. Of the host's other atoms, these have drawn apart: Sc–O from 2.16 to 3.08 Å and Sc–O from 2.16 to 3.04 Å. Its largest moments, in μB, are 0.49 on O and 0.46 on O."}}, {"method": "HSE06", "charge": 0, "stable_for_fermi_levels_eV": null, "net_spin_μB": 0, "structure": "One F lies on a 4-fold site of O, with 3 Sc at 2.09 to 2.21 Å and 2 O at 2.63 to 2.68 Å. A 6-fold site of Sc is empty, 2.39 Å from the F. Of the host's other atoms, these have drawn together: O–O from 2.84 to 1.46 Å. Of the host's other atoms, these have drawn apart: Sc–O from 2.16 to 3.00 Å and Sc–O from 2.16 to 2.98 Å.", "energy_eV": {"HSE06": 1905.894}, "of_which_Kumagai_Oba_correction_eV": 0}, {"method": "HSE06", "charge": -1, "stable_for_fermi_levels_eV": null, "net_spin_μB": 1, "structure": "One F lies on a 4-fold site of O, with 3 Sc at 2.13 to 2.22 Å and 3 O at 2.65 to 2.68 Å. A 6-fold site of Sc is empty, 2.16 Å from the F. Its largest moments, in μB, are 0.86 on O.", "energy_eV": {"HSE06": 1907.499}, "of_which_Kumagai_Oba_correction_eV": 0.274}, {"method": "HSE06", "charge": -2, "stable_for_fermi_levels_eV": [1.59, 5.7], "net_spin_μB": 0, "structure": "One F lies on a 4-fold site of O, with 3 Sc at 2.11 to 2.25 Å and 2 O at 2.62 to 2.64 Å. A 6-fold site of Sc is empty, 2.32 Å from the F.", "energy_eV": {"HSE06": 1908.865}, "of_which_Kumagai_Oba_correction_eV": 0.744, "nearest_atoms": ["F -0.67 -0.53 -0.78", "Sc -2.20 0.58 -1.72", "Sc 0.79 -1.96 -1.32", "Sc -1.79 -1.61 0.84", "O 1.79 2.09 -0.63", "O 2.22 -0.90 -0.35", "O 2.08 1.66 2.35", "O -0.47 -1.05 2.18", "O -0.91 1.94 1.91", "O -0.68 -3.08 -0.16", "O -3.28 -0.84 -0.52", "O -0.64 1.46 -2.73"], "next_state_found": {"method": "HSE06", "higher_by_eV": {"HSE06": 0.15}, "net_spin_μB": 0, "structure": "One F lies on a 4-fold site of O, with 3 Sc at 2.13 to 2.21 Å and 3 O at 2.64 to 2.68 Å. A 6-fold site of Sc is empty, 2.17 Å from the F."}}, {"method": "HSE06", "charge": -3, "stable_for_fermi_levels_eV": null, "net_spin_μB": 1, "structure": "One F lies on a 4-fold site of O, with 3 Sc at 2.14 to 2.17 Å and 2 O at 2.69 to 2.70 Å. A 6-fold site of Sc is empty, 2.04 Å from the F. Its largest moments, in μB, are 0.20 on Sc and 0.13 on Sc.", "energy_eV": {"HSE06": 1914.999}, "of_which_Kumagai_Oba_correction_eV": 1.371}, {"method": "HSE06", "charge": -4, "stable_for_fermi_levels_eV": null, "net_spin_μB": 0, "structure": "One F lies on a 4-fold site of O, with 3 Sc at 2.10 to 2.24 Å and 3 O at 2.62 to 2.64 Å. A 6-fold site of Sc is empty, 2.23 Å from the F.", "energy_eV": {"HSE06": 1920.784}, "of_which_Kumagai_Oba_correction_eV": 2.06}, {"method": "HSE06", "charge": -5, "stable_for_fermi_levels_eV": null, "net_spin_μB": 1, "structure": "One F lies on a 4-fold site of O, with 3 Sc at 2.17 to 2.23 Å and 3 O at 2.62 to 2.64 Å. A 6-fold site of Sc is empty, 2.26 Å from the F. Its largest moments, in μB, are 0.24 on Sc.", "energy_eV": {"HSE06": 1926.94}, "of_which_Kumagai_Oba_correction_eV": 2.987}, {"method": "HSE06", "charge": -6, "stable_for_fermi_levels_eV": null, "net_spin_μB": 0, "structure": "One F lies on a 4-fold site of O, with 3 Sc at 2.14 to 2.37 Å and 3 O at 2.62 to 2.68 Å. A 6-fold site of Sc is empty, 2.25 Å from the F.", "energy_eV": {"HSE06": 1933.104}, "of_which_Kumagai_Oba_correction_eV": 4.074}], "search": {"charges_tried": [-6, -5, -4, -3, -2, -1, 0, 1, 2], "r2SCAN_relaxations_in_the_small_cell": 540, "r2SCAN_relaxations_in_the_main_cell": 53, "HSE06_relaxations": 46}, "host_crystal": {"lattice": "relaxed in r²SCAN", "primitive_cell_Å": ["4.9176 4.9176 4.9176", "4.9176 -4.9176 -4.9176", "-4.9176 4.9176 -4.9176"], "atoms_Å": ["Sc 0.0000 0.0000 0.0000", "Sc 0.0000 4.9176 0.0000", "Sc 0.0000 0.0000 -4.9176", "Sc 4.9176 0.0000 0.0000", "Sc -2.1054 4.9176 -2.4588", "Sc 7.0231 0.0000 -2.4588", "Sc 2.1054 0.0000 -2.4588", "Sc 2.8122 4.9176 -2.4588", "Sc 2.4588 2.8122 0.0000", "Sc 2.4588 2.1054 -4.9176", "Sc 7.3764 2.1054 0.0000", "Sc -2.4588 2.8122 -4.9176", "Sc 0.0000 2.4588 -7.0231", "Sc 4.9176 2.4588 2.1054", "Sc 4.9176 2.4588 -2.8122", "Sc 0.0000 2.4588 -2.1054", "O 0.9392 1.3915 -3.6275", "O 3.9784 3.5261 -1.2901", "O -0.9392 3.5261 -3.6275", "O 5.8568 1.3915 -1.2901", "O 0.9392 8.4438 -1.2901", "O 3.9784 -3.5261 -3.6275", "O -0.9392 6.3091 -1.2901", "O 5.8568 -1.3915 -3.6275", "O 1.2901 5.8568 -3.5261", "O 3.6275 -0.9392 -1.3915", "O 1.2901 3.9784 -1.3915", "O 3.6275 0.9392 -3.5261", "O 3.6275 5.8568 3.5261", "O 1.2901 -0.9392 -8.4438", "O 3.6275 3.9784 1.3915", "O 1.2901 0.9392 -6.3091", "O 1.3915 6.2077 0.9392", "O 3.5261 -1.2901 -5.8568", "O 3.5261 6.2077 -0.9392", "O 1.3915 -1.2901 -3.9784", "O 3.5261 3.6275 -3.9784", "O 1.3915 1.2901 -0.9392", "O 1.3915 3.6275 -5.8568", "O 3.5261 1.2901 0.9392"], "static_permittivity_in_r2SCAN_xx_yy_zz": [15.6, 15.6, 15.6], "supercells": {"small": {"atoms": 80, "nearest_image_Å": 9.8}, "main": {"atoms": 160, "nearest_image_Å": 13.9, "matrix": [[1, 2, 1], [-2, -1, -1], [-1, 0, 1]], "k_point": [-0.02, -0.23, 0.5]}, "large": {"atoms": 320, "nearest_image_Å": 17}}}, "notes_on_the_results": {"notes_with_values_in_HSE06_unless_they_name_another_method": ["F_O–v_Sc(+2) has more bonds between the host's anions than at -2, so its further holes may be held by the rearranged host as much as by the defect.", "F_O–v_Sc(+1) has more bonds between the host's anions than at -2, so its further holes may be held by the rearranged host as much as by the defect.", "v_Sc(+2) has another spin within 0.1 eV, so its spin is undecided.", "v_Sc(+2) has more bonds between the host's anions than at -3, so its further holes may be held by the rearranged host as much as by the defect.", "v_Sc(+1) has another spin within 0.1 eV, so its spin is undecided.", "v_Sc(+1) has more bonds between the host's anions than at -3, so its further holes may be held by the rearranged host as much as by the defect.", "The search of v_Sc(+2) was cut short, or few of its relaxations ended as this defect, so a lower state may be missing.", "v_Sc(+3) has a state in which atoms of the host have joined or left their sites to take the further holes, which isn't counted. It would lie under the less positive charges for a Fermi level below 0.80 eV.", "In HSE06 the host traps a hole by itself, 0.19 eV from the band's edge, so a further one that a defect holds no more than 0.05 eV deeper isn't counted."]}, "run_times": ["search of many r²SCAN relaxations, four at a time, in the small cell, 14 runs (79 to 80 atoms): 924 to 3,131 s each on 16 vCPUs (AMD EPYC, Intel Xeon).", "r²SCAN relaxation, in the main cell, 57 runs: 52 to 593 s each on 8 vCPUs (AMD EPYC, Intel Xeon).", "HSE06 band edges, in the primitive cell (40 atoms): 11 s on 32 vCPUs (AMD EPYC).", "r²SCAN band edges, in the primitive cell, 2 runs (40 atoms): 11 to 17 s each on 32 vCPUs (AMD EPYC).", "HSE06 relaxation, in the main cell, 47 runs: 6 to 31 s each on one H100.", "r²SCAN relaxation, in the large cell, 6 runs: 5 to 13 s each on one H100.", "PBE0 relaxation, in the main cell, 6 runs: 6 to 15 s each on one H100.", "PBE0 band edges, in the primitive cell (40 atoms): 13 s on 32 vCPUs (AMD EPYC)."]}